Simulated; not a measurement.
{"formula": "Sr2RuO4", "space_group": "I4/mmm", "property": "the elastic constants, and the bulk, shear and Young's moduli", "method": {"name": "small strains, starting from the crystal as relaxed in revPBE+D3", "program": "our DFT code", "run_in": "revPBE+D3", "as_run": ["Our DFT code strained the relaxed crystal, in revPBE+D3."], "in_general": "The cell is strained slightly along each independent direction, its atoms are relaxed, and the elastic constants are read from the stresses, in the ground state's own method and magnetic order. The moduli are Hill's means for a dense polycrystal at 0 K. They say how a perfect crystal gives at first, and nothing of when it yields or breaks. Our DFT code, VASP or ABINIT gives the forces and stresses, and our own scripts fit the constants to them. Outside our DFT code they also relax the atoms, and they correct VASP's stress for its cutoff."}, "notes": ["Our DFT code strained the relaxed crystal, in revPBE+D3."], "structure": {"cell": {"a": 3.857, "c": 12.807}, "sites": [["Sr", "4e", 0, 0, 0.352], ["Ru", "2a", 0, 0, 0], ["O", "4c", 0, 0.5, 0], ["O", "4e", 0, 0, 0.1632]], "relaxed_in": "revPBE+D3", "starting_structure": "a measured one from the Crystallography Open Database"}, "values": {"bulk_modulus_in_GPa": 139, "shear_modulus_in_GPa": 64, "Young's_modulus_in_GPa": 166}, "notes_on_the_results": {"notes": ["Elastic constants in GPa (atoms relaxed under strains of about 2%, x along a and y in the plane of a and b): C₁₁ = 237, C₁₂ = 137, C₁₃ = 68.5, C₃₃ = 239, C₄₄ = 61.2, C₆₆ = 58.6.", "A polycrystal, by Hill's mean: bulk modulus 139 GPa, shear modulus 63.8 GPa, Young's modulus 166 GPa, Poisson's ratio 0.30."]}, "run_times": {"this_calculation": ["Our DFT code, revPBE+D3 relaxation in a fixed cell for the elastic constants, 4 runs (7 atoms, 18×18×18 k-mesh, 5 steps): 34 s to 3.2 min each on 16 vCPUs, summing to 5.8 min."]}}